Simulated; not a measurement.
{"formula": "Ba2TeSe5", "space_group": "Cm", "property": "surface energy and band edges", "of": {"face": "(1 1 -1)", "terminations": ["half a plane of Se, with Te at 0.24 Å beneath it as cut", "half a plane of Se, with Ba2Se2 at 2.68 Å beneath it as cut"]}, "method": {"name": "r²SCAN+rVV10 on a slab, with HSE06 for the band edges that are marked so", "program": "dft", "known_error": "We haven't tested such a face's values against measurement."}, "notes": ["The cut leaves half of one plane on each side, and a face that ends in a whole plane can have very different values.", "The cut breaks 8.7 Ba–Se (3.42 to 3.46 Å), 4.4 Te–Se (3.01 Å) and 2.2 Se–Se (2.43 Å) bonds per nm², besides 2.2 Se–Se (3.07 Å) contacts, for the two new faces together.", "The slab's two sides differ, so its energy and stress are their means, and any pair of numbers is in the order of the terminations.", "The slab is bare and stoichiometric. A learned potential (PET-OMat) chose its cut and starting positions, from which r²SCAN+rVV10 relaxed it, with its middle held. A reconstruction may have been missed.", "The values leave out spin–orbit coupling.", "The remaining notes are on the crystal's structure and ground state.", "Without spin–orbit coupling, a narrow gap in r²SCAN+rVV10 of a compound of Sb, Te, Hg or Tl can be too wide as well as too narrow."], "caution": "Some of these results are doubtful; see the notes after them.", "values": {"mean_surface_energy_J_per_m2": 0.55, "ionisation_energy_eV": null, "electron_affinity_eV": null, "mean_tensile_surface_stress_averaged_over_directions_N_per_m": 0.4, "outer_atoms_move_out_from_slab_middle_A": [{"Se": -0.15}, {"Se": -0.62}]}, "structure": {"cell": {"a": 11.495, "b": 7.514, "c": 7.654, "beta": 131.79}, "sites": [["Ba", "2a", 0, 0, 0], ["Ba", "2a", 0.5001, 0, 0.4848], ["Te", "2a", 0.1786, 0, 0.7179], ["Se", "2a", 0.6748, 0, 0.2388], ["Se", "4b", 0.2477, 0.257, 0.9993], ["Se", "4b", 0.2557, 0.2514, 0.5007]], "relaxed_in": "r²SCAN+rVV10", "starting_structure": "a calculated one from the Alexandria database", "slab": {"atoms": 32, "thickness_A": 21.4, "surface_cell": {"a": 6.87, "b": 6.86, "gamma": 102.7}}}, "ground_state": {"method": "r²SCAN+rVV10", "program": "dft", "energy_above_hull_meV_per_atom": 30, "magnetic_order": "none"}, "notes_on_the_results": {"notes": ["Once relaxed, the slab seems to have an electric field inside, which tilts its levels from one face to the other. So its levels are unreliable, and aren't given as values.", "Relaxing forms new Se–Se bonds of 2.38 Å in place of severed ones.", "It moves Se atoms by up to 1.4 Å, so the values are of a face that has rearranged, and may no longer end as it was cut.", "The surface energy isn't converged with thickness: a thinner slab gives 0.6 J/m².", "Another cut of this face, which the learned potential puts about as low or lower, wasn't calculated to the end or failed a check."]}, "run_times": {"this_property": ["The learned potential PET-OMat, first guess at the structure, which DFT may not use (8 atoms): 9 s on 4 vCPUs (Intel Xeon).", "The learned potential PET-OMat, screening and relaxations of candidate slabs, 4 runs (at most 128 atoms): from 54 s (1 face) to 3.4 min (12 faces) on 16 vCPUs (AMD EPYC), summing to 6.4 min.", "r²SCAN+rVV10 single point, 26 runs: from 13 s (24 atoms, 9 k-points, cell with vacuum) to 3.1 min (32 atoms, 64 k-points, cell with vacuum) on 16 vCPUs, summing to 27 min.", "r²SCAN+rVV10 single point, 6 runs: from 17 s (8 atoms, 150 k-points) to 27 s (8 atoms, 175 k-points) on 4 vCPUs (AMD EPYC), summing to 2.2 min.", "r²SCAN+rVV10 relaxation in a fixed cell, 12 runs (cell with vacuum): from 34 s (24 atoms, 16 k-points, 6 steps) to 3.5 min (32 atoms, 36 k-points, 5 steps) on 16 vCPUs, summing to 16 min.", "r²SCAN+rVV10 single point with band energies, 4 runs (32 atoms, cell with vacuum): from 50 s (25 k-points, bands at 13 k-points) to 1.9 min (64 k-points, bands at 20 k-points) on 16 vCPUs, summing to 5.0 min.", "r²SCAN+rVV10 single point with band energies, 2 runs (8 atoms, bands at 1 k-point): 8 s (4×4×4 k-mesh) and 13 s (100 k-points) on 4 vCPUs (AMD EPYC).", "HSE06 single point with band energies (8 atoms, 4×4×4 k-mesh, bands at 1 k-point): 40 s on 16 vCPUs (AMD EPYC).", "HSE06 single point, 4 runs (24 atoms, 9 k-points, cell with vacuum): 86 s to 1.8 min each on 16 vCPUs, summing to 6.6 min.", "Together these used 17 vCPU-hours.", "These runs were for 8 cuts of its faces together."]}}